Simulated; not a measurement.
{"formula": "Hf2V2C3", "space_group": "C2/m", "property": "electric field gradients and quadrupole couplings", "method": {"name": "r²SCAN", "program": "dft", "known_error": "In our tests on 74 crystals, 83 quadrupole couplings of various elements lay typically 10% from the measured ones, and within 25% four times in five, though small ones can be far off."}, "notes": ["The gradients are for atoms at rest. Vzz is the tensor's principal value of largest size. A coupling is the size of eQVzz/h, for the isotope's tabulated quadrupole moment Q (Stone, IAEA, INDC(NDS)-0833, 2021). A site's number counts its element's sites in the structure's order.", "Spin–orbit coupling is left out, which can move the gradients at and beside Hf. In our tests it moved some heavy elements' by next to nothing, and Bi's in Bi₂Se₃ by over half."], "caution": "Some of these results are doubtful; see the notes after them.", "structure": {"cell": {"a": 10.707, "b": 3.151, "c": 5.257, "beta": 107.67}, "sites": [["Hf", "4i", 0.3868, 0, 0.1573], ["V", "4i", 0.1496, 0, 0.3433], ["C", "2a", 0, 0, 0], ["C", "4i", 0.2475, 0, 0.7393]], "relaxed_in": "r²SCAN", "starting_structure": "a calculated one, made by putting other elements into a structure from the Materials Project or the Crystallography Open Database and relaxing it with the learned potential PET-OMat"}, "values": {"sites": {"Hf": {"Vzz_1e21_V_per_m2": 13.0, "asymmetry": 0.0, "isotope": "177Hf", "quadrupole_coupling_size_MHz": 1056, "highest_NQR_line_MHz": 226}, "V": {"Vzz_1e21_V_per_m2": -7.07, "asymmetry": 0.4, "Vzz_axis": "towards a neighbouring C", "isotope": "51V", "quadrupole_coupling_size_MHz": 8.89, "highest_NQR_line_MHz": 1.87}, "C1": {"Vzz_1e21_V_per_m2": -1.18, "asymmetry": 0.13}, "C2": {"Vzz_1e21_V_per_m2": -0.57, "asymmetry": 0.19}}}, "ground_state": {"method": "r²SCAN", "program": "dft", "energy_above_hull_meV_per_atom": 25, "magnetic_order": "none"}, "notes_on_the_results": {"notes": ["By Löwdin's projections, V's d orbitals hold 3.79 electrons, and dxy + dx²−y² − (dxz + dyz)/2 − dz² is +0.01, with z along the axis of Vzz. These counts move charge from anions to cations, so they compare only between sites with like neighbours, and to about 0.03 electron. A positive imbalance makes Vzz more positive, but uneven p orbitals, which aren't counted, often outweigh it.", "At Hf, C1 and C2, a coarser mesh of k-points may change the gradient by up to a quarter, or by 0.04 × 10²¹ V/m² where it is small."]}, "run_times": {"this_property": ["r²SCAN single point with electric field gradients, 2 runs (7 atoms): 14 s (2,304 k-points) and 28 s (5,120 k-points) on 16 vCPUs (AMD EPYC).", "r²SCAN single point (7 atoms, 1,024 k-points): 36 s on 4 vCPUs (AMD EPYC).", "Together these used 14 vCPU-minutes."]}}